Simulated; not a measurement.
{"formula": "Na4SeO5", "space_group": "P-1", "property": "band gap under pressure", "method": {"name": "r²SCAN, from cells of slightly less and more volume with the shape and atoms relaxed, at 0 K", "program": "dft", "known_error": "In our tests of r²SCAN on nine mostly stiff crystals without moments, the gap's dE/d ln V was on average 1.0 eV from the measured one and its dE/dP 7 meV per GPa, though a soft crystal's error per GPa can be many times that."}, "notes": ["The remaining notes are on the crystal's structure and ground state.", "The gap in r²SCAN is typically 20 to 30% too narrow, by our tests."], "caution": "The crystal's structure or ground state is in some doubt; see the notes after the results.", "structure": {"cell": {"a": 5.561, "b": 9.82, "c": 9.828, "alpha": 113.35, "beta": 96.34, "gamma": 95.92}, "sites": [["Na", "1a", 0, 0, 0], ["Na", "1h", 0.5, 0.5, 0.5], ["Na", "2i", 0.0015, 0.3982, 0.6009], ["Na", "2i", 0.0064, 0.8083, 0.2002], ["Na", "2i", 0.2372, 0.5497, 0.9358], ["Na", "2i", 0.2482, 0.9422, 0.5432], ["Na", "2i", 0.2687, 0.3581, 0.1544], ["Na", "2i", 0.2791, 0.1643, 0.3622], ["Na", "2i", 0.4949, 0.9009, 0.0956], ["Se", "2i", 0.2139, 0.7797, 0.755], ["Se", "2i", 0.484, 0.2952, 0.7335], ["O", "2i", 0.0523, 0.3511, 0.3422], ["O", "2i", 0.1186, 0.9464, 0.7719], ["O", "2i", 0.1355, 0.7738, 0.9263], ["O", "2i", 0.208, 0.6088, 0.1907], ["O", "2i", 0.2097, 0.1906, 0.6035], ["O", "2i", 0.3257, 0.7288, 0.5839], ["O", "2i", 0.3825, 0.318, 0.8982], ["O", "2i", 0.4001, 0.8773, 0.3167], ["O", "2i", 0.412, 0.4539, 0.7081], ["O", "2i", 0.4773, 0.157, 0.1521]], "relaxed_in": "r²SCAN", "starting_structure": "a calculated one from the Materials Project"}, "values": {"gap_slope_with_pressure_meV_per_GPa": 37.7, "gap_slope_with_log_volume_eV": -2.02, "least_direct_gap_slope_with_log_volume_eV": -2.1, "hydrostatic_bulk_modulus_GPa": 53.4}, "ground_state": {"method": "r²SCAN", "program": "dft", "energy_above_hull_meV_per_atom": 0, "band_gap_eV": 2.11, "magnetic_order": "none"}, "notes_on_the_results": {"notes": ["With 2% less and more volume (steps of 0.02 in ln V), and the shape and atoms relaxed, the pressure changes by +1.13 and −1.01 GPa, which is a bulk modulus of 53.4 GPa. Each 1% of volume changes a by 0.35%, b by 0.30% and c by 0.33%, and the angles too.", "The r²SCAN gap changes by +41 meV when squeezed and by −40 meV when stretched, so dE/d ln V is −2.02 eV and dE/dP is 37.7 meV per GPa.", "The least direct gap changes by +42 meV when squeezed and by −41 meV when stretched, so its dE/d ln V is −2.10 eV and its dE/dP is 39.2 meV per GPa.", "The remaining notes are on the crystal's structure and ground state.", "Learned potentials relaxed some other structures of this formula and put them higher, and DFT didn't calculate them, so one may still be lower."]}, "run_times": {"this_property": ["r²SCAN relaxation in a fixed cell, 9 runs (40 atoms, 96 k-points): from 27 s (3 steps) to 3.9 min (5 steps) on 16 vCPUs, summing to 13 min.", "r²SCAN single point with band energies, 3 runs (40 atoms, 24 k-points): from 13 s (bands at 50 k-points) to 26 s (bands at 78 k-points) on 16 vCPUs, summing to 57 s.", "Together these used 3.8 vCPU-hours."]}}